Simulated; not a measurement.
{"formula": "Ba2MgIn4Al3", "space_group": "P-4m2", "property": "Bader charges", "method": {"name": "r²SCAN, with Bader's analysis of the density", "program": "our DFT code", "known_error": "In our tests on over 100 crystals, our DFT code's and VASP's mean charges of an element differed by 0.01 e in the median, and by about 0.3 e at most, in perchlorates, where our DFT code's match a calculation with all the electrons."}, "notes": ["Sites are numbered by element in the order of the structure's list, and are given only where an element's atoms differ by 0.05 e or more.", "A Bader charge is not an oxidation state: in a salt it's usually smaller, and in an alloy it also counts how the atoms share the space.", "Our own script averages the atoms' charges, and gives any maximum of the density on a bond between two like atoms of a non-metal or metalloid to those atoms.", "Electrons between the atoms, as in an electride, count as an atom's unless the density has a maximum there."], "structure": {"cell": {"a": 4.78, "c": 11.893}, "sites": [["Ba", "2g", 0, 0.5, 0.2555], ["Mg", "1a", 0, 0, 0], ["In", "1c", 0.5, 0.5, 0.5], ["In", "1d", 0, 0, 0.5], ["In", "2g", 0, 0.5, 0.8636], ["Al", "1b", 0.5, 0.5, 0], ["Al", "2g", 0, 0.5, 0.6324]], "relaxed_in": "r²SCAN", "starting_structure": "a calculated one from the Alexandria database"}, "values": {"mean_charges_e": {"Ba": 1.21, "Mg": 1.39, "In": -1.12, "Al": 0.22}, "charges_of_unlike_sites_e": {"In1": -0.66, "In2": -0.65, "In3": -1.58, "Al1": 0.17, "Al2": 0.25}, "mean_basin_volumes_Å3": {"Ba": 28.7, "Mg": 8.9, "In": 35.2, "Al": 21.6}}, "ground_state": {"method": "r²SCAN", "program": "our DFT code", "energy_above_hull_meV_per_atom": 17, "magnetic_order": "none"}, "run_times": {"this_property": ["Our DFT code, r²SCAN single point with Bader charges (10 atoms, 384 k-points): 31 s on 4 vCPUs (AMD EPYC)."]}}